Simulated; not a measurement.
{"formula": "PdSeF6", "space_group": "R-3", "property": "orbital make-up of the electronic states", "method": {"name": "r²SCAN, with Löwdin's projections of the states", "program": "our DFT code", "known_error": "In our tests on 61 crystals, our DFT code and VASP agreed within 0.05 eV on a centre and 1 point on a share nine times in ten, but another choice of orbitals often changes a share by 10 to 60% of itself, and typically moves a centre by 0.1 eV, or by 0.3 for an early metal's d and 0.7 for a metal's p."}, "notes": ["Our DFT code projects the states on free atoms' orbitals, made orthogonal by Löwdin's method, and our own script averages over energy, so counts and shares are approximate.", "A shell's centre is the mean energy of the middle 80% of its filled states, over all its element's atoms, and its marks are the means around their 10% and 90% points. Its count includes its share of the bonds, so a formally empty shell has one too.", "What a shell has below the lowest energy that is counted, as in the 2s bands of N, O and F, is left out, so its count can be short.", "Energies are from the valence-band top, and states are counted down to −12 eV. A shell may have gaps between its marks, so its centre is a mean and needn't be a level. Weight in a distant band can pull a mark far out, and the centre too.", "The shares of the highest filled and the lowest empty state are means over any states that are degenerate with them. Those within 0.3 eV can differ, since a flatter band nearby can outweigh that state.", "The rest of the states lies in shells that aren't named, such as most elements' outer s, or in no orbital, as between the atoms. Most metals' empty p shells aren't projected on, so their neighbours' counts and shares take in part of that weight.", "These states are calculated without spin–orbit coupling, which would split Se 4p.", "The remaining notes are on the crystal's structure and ground state.", "r²SCAN can choose the wrong magnetic order, or give one to a crystal that really has none."], "caution": "The crystal's structure or ground state is in some doubt; see the notes after the results.", "values": {"filled_shells": {"Pd 4d": {"electrons_per_atom": 8.2, "centre_eV": -1.9, "lower_mark_eV": -5.1, "upper_mark_eV": -0.7}, "Se 4p": {"electrons_per_atom": 1.6, "centre_eV": -7.34, "lower_mark_eV": -7.6, "upper_mark_eV": -5.1}, "F 2p": {"electrons_per_atom": 5.5, "centre_eV": -4.2, "lower_mark_eV": -6.8, "upper_mark_eV": -2.3}}, "shares_within_0.3_eV_of_the_valence_band_top_percent": {"F 2p": 48, "Pd 4d": 37, "Se 4p": 2, "the rest": 14}, "shares_within_0.3_eV_of_the_conduction_band_bottom_percent": {"Pd 4d": 72, "F 2p": 17, "Se 4p": 5, "the rest": 6}, "shares_of_the_highest_filled_state_percent": {"F 2p": 54, "Pd 4d": 27, "Se 4p": 2, "the rest": 17}, "shares_of_the_lowest_empty_state_percent": {"Pd 4d": 75, "F 2p": 14, "Se 4p": 6, "the rest": 5}}, "structure": {"cell": {"a": 5.18, "c": 14.426}, "sites": [["Pd", "3a", 0, 0, 0], ["Se", "3b", 0, 0, 0.5], ["F", "18f", 0.0135, 0.3106, 0.5782]], "relaxed_in": "r²SCAN", "starting_structure": "a calculated one from the Alexandria database"}, "ground_state": {"method": "r²SCAN", "program": "our DFT code", "energy_above_hull_meV_per_atom": 121, "magnetic_order": "antiferromagnetic"}, "notes_on_the_results": {"notes": ["The remaining notes are on the crystal's structure and ground state.", "In its magnetic order, a distortion strains the crystal by up to 0.3%, which is averaged out in the structure that is given.", "Without a U, the gap in r²SCAN of a compound with moments on an open d shell can be several times too narrow."]}, "run_times": {"this_property": ["Our DFT code, r²SCAN single point with density of states (16 atoms, 90 k-points, 1,008-point k-mesh for the density of states, spin-polarised): 46 s on 16 vCPUs (AMD EPYC)."]}}